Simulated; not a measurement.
{"series": "Pt on Sn's site in different crystals", "what_changes": "the host, in order of its band gap", "about": "These values are gathered from the members' own records, and the series may have further members that aren't given here. A pair of members is compared in the methods that have both. The methods disagree on it if two put it in opposite orders, each by more than any stated margin, and it's otherwise too close to tell if one is within that margin. Signs are counted likewise. A percentage is null where the mean size is within the margin. Agreement between methods doesn't show that they're right.", "quantities": [{"quantity": "the donor level, at which it stops being positive, in eV below the conduction-band bottom", "methods_and_checks": ["Each member is one guest atom in a supercell at one k-point, corrected for the cell's size, and usually by a larger cell in r²SCAN, which in narrow gaps has four. With VASP its structures were searched for in PBEsol and relaxed in r²SCAN, with rVV10 where that is named. The hybrids HSE06 and DD-RSH-CAM, in our DFT code, start mainly from those and from each other's, and r²SCAN's levels are set against HSE06's band edges, so the three aren't independent. Spin–orbit coupling is left out. Where an element has several sites, members may be on different ones. A value that isn't settled is left out, and the members' own records have further doubts. On 104 measured levels r²SCAN was 14% of the gap off on average, which passed our mark. It missed on 3d metals on a site and in Ge. On 105 measured levels HSE06 was 13% of the gap off on average, which passed our mark. It missed on 3d metals on a site, on interstitials and in Ge. On 98 measured levels DD-RSH-CAM was 16% of the gap off on average, which passed our mark. It missed on 3d metals on a site, on interstitials, in Ge, on single acceptors, on interstitial hydrogen and on 3d metals. The tests of the method as it's run here weren't blind: the calculation, and our rules for which values count, were refined after results on those cases had been seen, though nothing was fitted to them. In earlier blind tests against measurement, all three passed our mark on hydrogen and missed it on single donors, and r²SCAN passed it on 3d metals and missed it on single acceptors. A level in the gap is never negative, so the tally of signs says nothing here."], "members": [{"member": "SnO (P4/nmm)", "note": "None is counted, though there may be one, in each method."}, {"member": "SnO2 (P4_2/mnm)", "note": "At a charge of +2 the larger supercell gave no usable energy for its lowest state.", "r²SCAN": 1.63, "HSE06": 2.04, "DD-RSH-CAM": 2.72}, {"member": "Zn2SnO4 (P4_122)", "r²SCAN": 2.19, "HSE06": 2.68, "DD-RSH-CAM": 3.19}], "agreement": {"margin": 0.05, "all methods": {"on_each_member's_sign": {"agree": 2, "disagree": 0}, "on_each_pair's_order": {"agree": 1, "disagree": 0}}, "HSE06 against r²SCAN": {"on_each_member's_sign": {"agree": 2, "disagree": 0}, "on_each_pair's_order": {"agree": 1, "disagree": 0}, "mean_difference": 0.45, "mean_absolute_difference_as_percent_of_the_mean_size": 23.6, "mean_absolute_difference_in_changes_between_members_as_percent_of_their_mean_size": 14.3}, "DD-RSH-CAM against r²SCAN": {"on_each_member's_sign": {"agree": 2, "disagree": 0}, "on_each_pair's_order": {"agree": 1, "disagree": 0}, "mean_difference": 1.05, "mean_absolute_difference_as_percent_of_the_mean_size": 54.7, "mean_absolute_difference_in_changes_between_members_as_percent_of_their_mean_size": 16.1}}}, {"quantity": "formation energy from the elements at 0 K, with the Fermi level in mid-gap, in eV", "methods_and_checks": ["The guest comes from its element at 0 K, and any atom that it replaces returns to its own, so no compound limits their chemical potentials. The Fermi level is in the middle of HSE06's gap, and each method has its own lowest charge there. The elements have r²SCAN's structures and magnetic orders in each method, but for weak moments and moves worth under 0.05 eV, and any change that r²SCAN found in a larger supercell is added in each. Unless it's noted otherwise, the r²SCAN and rev-vdW-DF2 values are VASP's, shifted by our DFT code's difference from it on single points in r²SCAN. The HSE06 value comes from the same code and supercells as its levels, with no dispersion forces. The rev-vdW-DF2 value comes from single points in VASP on r²SCAN's structures and spins, at each charge within 0.5 eV of the lowest in r²SCAN. HSE06's and rev-vdW-DF2's formation energies haven't been checked against measurements."], "members": [{"member": "SnO (P4/nmm)", "note": "HSE06's value rests on elemental Pt, and a hybrid is poorly suited to a metal with partly filled d bands.", "r²SCAN+rVV10": 2.93, "HSE06": 2.31, "rev-vdW-DF2": 3.0}, {"member": "SnO2 (P4_2/mnm)", "note": "At a charge of +2 the larger supercell gave no usable energy for its lowest state.", "r²SCAN": 3.89, "rev-vdW-DF2": 3.61}, {"member": "Zn2SnO4 (P4_122)", "note": "HSE06's value rests on elemental Pt, and a hybrid is poorly suited to a metal with partly filled d bands.", "r²SCAN": 3.43, "HSE06": 3.21, "rev-vdW-DF2": 3.22}], "agreement": {"margin": 0.1, "all methods": {"on_each_member's_sign": {"agree": 3, "disagree": 0}, "on_each_pair's_order": {"agree": 2, "disagree": 0}}, "HSE06 against rev-vdW-DF2": {"on_each_member's_sign": {"agree": 2, "disagree": 0}, "on_each_pair's_order": {"agree": 1, "disagree": 0}, "mean_difference": -0.35, "mean_absolute_difference_as_percent_of_the_mean_size": 11.3, "mean_absolute_difference_in_changes_between_members_as_percent_of_their_mean_size": 309.1}, "r²SCAN against rev-vdW-DF2": {"on_each_member's_sign": {"agree": 2, "disagree": 0}, "on_each_pair's_order": {"agree": 1, "disagree": 0}, "mean_difference": 0.245, "mean_absolute_difference_as_percent_of_the_mean_size": 7.2, "mean_absolute_difference_in_changes_between_members_as_percent_of_their_mean_size": 17.9}}}]}